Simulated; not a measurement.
{"what": "The least recoil energy that knocks Si off a surface, as in sputtering and in the ion step of plasma atomic layer etching", "surface": "α-quartz SiO₂(0001) with 9.7 geminal silanols per nm²", "kick": "It's given to the Si atom, and not to the ligands that hang on it, along the outward normal.", "series": "Other records change the material, its ending, the modifier, its coverage, the kicked atoms or the angle.", "method": "Born–Oppenheimer molecular dynamics in plane-wave PAW DFT, with r²SCAN in VASP, a cutoff of 400 eV and no dipole correction. It has Γ alone, Gaussian smearing of 0.08 eV, whose free energy it follows, and the PAW files H, O and Si.", "search": "The kicked atoms are given one common velocity, and the rest start still, at 0 K. Velocity Verlet moves them on VASP's forces, with no thermostat and a time step that keeps each move under about 0.1 Å. As bonds stretch, the electrons are solved again from spin-polarised starts, and a lower state is taken. A trial near the threshold then goes back to about where that state became the lower. The energy that it still gains is added to the outward motion of the kicked atoms and their ligands. A trial ends once the leading atom has turned back, or has come clear, with whatever it carries, by 2.5 Å more than the covalent radii's sum and at least 4 Å, or by 0.8 Å less once it's over the whole slab and pulled by under 0.2 eV/Å. One that does neither in 1.6 ps or 700 steps, or that nears the slab's next image, counts as not leaving. One that is clear counts as leaving if it has energy to spare. That is its kinetic energy along the normal, less the binding that remains and the numerical drift of the total energy, of which a hot molecule, or one with atoms that weren't kicked, is charged only its rise's share. The binding comes from the slab and the fragment calculated apart, each neutral and as it stands. Kicks are tried until one that takes it off and one that doesn't lie within 6%. That assumes that a stronger kick never does less, which can fail where the atom runs into others or can take them with it. Where that seemed likely, a weaker kick was tried too.", "limits": "This is one site and one direction, and counts only the first flight. What leaves is taken to be neutral, and the electrons stay in their lowest state that was found. Their total spin is free to change, which a real flight may be too quick for, and would then cost more. There are no vibrations, which would spread the threshold, and no spin–orbit coupling, which would lower it for a heavy open-shell atom. It isn't the ion energy at which sputtering begins, since an ion passes on only part of its energy, and that has to be turned outwards.", "check_against_measurements": "Three thresholds in r²SCAN were checked against electron-beam damage. A threshold's largest part is the energy to free an atom, which was checked by 24 elements' cohesive energies, without zero-point or spin–orbit terms. In r²SCAN those are a mean of 0.36 eV (6%) off, and the differences between elements 0.51 eV (25%), of which 94% have the right sign. The three thresholds meet the marks that were set beforehand, and those differences miss theirs, of 20%. Neither check has a surface of this sort, so it's unchecked.", "slab": "H₂₈O₈₄Si₃₅, over 144 Å². The slab was cut from the bulk crystal, with five planes of Si. Its lowest layers are held at the bulk's places, and their cut bonds are capped with OH. Its top was annealed with the learned potential PET-MAD-S 1.6, and r²SCAN+rVV10 then chose among several forms. Its lattice is r²SCAN+rVV10's, from our DFT code. Its free atoms were relaxed in r²SCAN in VASP, to a largest force of 0.03 eV/Å.", "threshold_in_r²SCAN": {"eV": 18.2, "between_eV": [18.16, 18.75], "found": "where the spare energy vanishes, by interpolation", "the_Si_leaves_just_above_it_as": "Si(OH)₂"}, "the_kicked_atoms": {"about": "In r²SCAN, before the kick. Bonds are judged by distance, up to 1.25 times the covalent radii's sum, but none is counted between a compound's cations, and only one for an H on a non-metal. Bader's charges scatter by about 0.1 e between like atoms.", "kicked_mass_Da": 28.1, "depth_of_the_Si_under_the_highest_atom_Å": 1.0, "bonds_to_the_rest_Å": {"Si–O": [1.62, 1.62, 1.62, 1.64]}, "in_the_way": "Going straight, a kicked Si would pass 1.30 Å from O 119. They're 1.64 Å apart at rest, and their covalent radii sum to 1.77. That atom is carried off too.", "Bader_charges_e": {"the_kicked_Si": 3.22, "mean_of_the_atoms_that_hold_it": {"O": -1.57}}, "the_slab's_gap_on_these_k_points_eV": 6.52}, "frozen_removal_energy": {"about": "The energy to take the kicked atoms far away with every atom frozen, theirs and the slab's, as single points on the r²SCAN structure. The slab and the free atoms are each neutral, and each the lowest that a few starting spins led to. The other methods start from r²SCAN's electronic states, and only rVV10 has long-range dispersion. Nothing relaxes, so it's more than a desorption energy.", "eV": {"r²SCAN": 20.74, "r²SCAN+rVV10": 20.89, "PBEsol": 21.14, "RPBE": 19.24, "HSE06": 20.71}, "the_methods": "agree that it costs energy", "spread_eV": 1.9, "spread_%_of_r²SCAN's": 9.1, "moments_in_r²SCAN_μB": {"free Si": 2, "the slab that is left": 4.0}}, "trials_in_r²SCAN": [{"kick_eV": 13.63, "outcome": "the Si turned back", "after_fs": 104, "steps_calculated": 91, "highest_rise_of_its_centre_with_any_ligands_still_near_it_Å": 1.3, "gained_by_changes_of_spin_state_eV": 0.03, "drift_of_the_total_energy_%_of_the_kick": 2.6}, {"kick_eV": 17.59, "outcome": "the Si turned back", "after_fs": 136, "steps_calculated": 117, "highest_rise_of_its_centre_with_any_ligands_still_near_it_Å": 2.32, "gained_by_changes_of_spin_state_eV": 0.04, "drift_of_the_total_energy_%_of_the_kick": 1.4}, {"kick_eV": 18.16, "outcome": "Si(OH)₂ comes clear, but would fall back", "after_fs": 335, "steps_calculated": 330, "highest_rise_of_its_centre_with_any_ligands_still_near_it_Å": 3.84, "binding_that_remains_eV": 0.11, "spare_eV": -0.14, "gained_by_changes_of_spin_state_eV": 0.04, "drift_of_the_total_energy_%_of_the_kick": 4.3}, {"kick_eV": 18.75, "outcome": "Si(OH)₂ leaves", "after_fs": 100, "steps_calculated": 83, "highest_rise_of_its_centre_with_any_ligands_still_near_it_Å": 3.27, "kinetic_energy_along_the_normal_eV": 2.32, "binding_that_remains_eV": 0.19, "spare_eV": 2.08, "gained_by_changes_of_spin_state_eV": 0.05, "drift_of_the_total_energy_%_of_the_kick": 0.7}, {"kick_eV": 19.99, "outcome": "Si(OH)₂ leaves", "after_fs": 105, "steps_calculated": 91, "highest_rise_of_its_centre_with_any_ligands_still_near_it_Å": 3.91, "kinetic_energy_along_the_normal_eV": 3.56, "binding_that_remains_eV": 0.47, "spare_eV": 3.01, "gained_by_changes_of_spin_state_eV": 0.05, "drift_of_the_total_energy_%_of_the_kick": 0.8}, {"kick_eV": 22.71, "outcome": "Si(OH)₂ leaves", "after_fs": 96, "steps_calculated": 95, "highest_rise_of_its_centre_with_any_ligands_still_near_it_Å": 4.2, "kinetic_energy_along_the_normal_eV": 5.33, "binding_that_remains_eV": 0.16, "spare_eV": 5.11, "gained_by_changes_of_spin_state_eV": 0.06, "drift_of_the_total_energy_%_of_the_kick": 0.5}, {"kick_eV": 29.34, "outcome": "Si(OH)₂ leaves, and is so stretched that it may come apart", "after_fs": 103, "steps_calculated": 107, "highest_rise_of_its_centre_with_any_ligands_still_near_it_Å": 6.39, "kinetic_energy_along_the_normal_eV": 8.58, "binding_that_remains_eV": 0.84, "spare_eV": 7.74, "drift_of_the_total_energy_%_of_the_kick": 0.0}], "the_slowest_flight_that_left": {"about": "In r²SCAN, after the kick of 18.75 eV. The rise, the kinetic energy and the pull are along the normal, for the centre of mass of the kicked atoms with any ligands that hung on them, less any that have broken away. Their moment is that within the PAW spheres, which hold only part of it.", "columns": ["fs", "rise_Å", "kinetic_energy_eV", "the_cell's_potential_energy_eV", "pull_back_eV_per_Å", "moment_μB"], "rows": [[11.27, 0.53, 5.59, 8.01, 5.68, 0.0], [23.94, 1.02, 4.24, 12.71, 2.25, 0.64], [38.94, 1.53, 3.35, 13.18, 1.52, 0.57], [55.44, 2.04, 2.77, 13.18, 0.63, 0.27], [71.95, 2.51, 2.52, 13.86, 0.52, 0.1], [90.77, 3.03, 2.37, 14.51, 0.13, 0.08]], "hardest_pull_eV_per_Å": 6.69, "at_a_rise_of_Å": 0.34, "as_Si(OH)₂_comes_clear": {"angle_from_the_normal_deg": 12, "kinetic_energy_of_its_sideways_motion_eV": 0.11, "kinetic_energy_of_its_rotation_and_vibration_eV": 0.64, "kinetic_energy_of_the_slab_eV": 1.07, "largest_move_of_an_atom_of_the_slab_Å": 0.66}}, "least_energy_of_a_particle_that_could_give_the_kick": {"about": "By the kinematics of one elastic head-on collision, from the r²SCAN threshold. They hold only for one direct hit from behind the atom, as by an electron that has crossed a thin foil, and aren't thresholds for a plasma's ions.", "an_ion_eV": {"He": 41.7, "Ne": 18.7, "Ar": 18.8, "Kr": 24.2, "Xe": 31.3}, "an_electron_keV": 196.0}, "tests_of_the_method": {"The frozen removal energy in r²SCAN on a shifted 2×2 mesh": {"eV": 20.74, "difference_eV": 0.0, "difference_%": 0.0}}, "structure": {"about": "In Å, with atoms counted from 0.", "cell": [[12.878, 0.0, 0.0], [-6.439, 11.153, 0.0], [0.0, 0.0, 23.3]], "symbols": ["Si", "Si", "Si", "Si", "Si", "Si", "Si", "O", "O", "O", "O", "O", "O", "O", "O", "O", "O", "O", "O", "O", "O", "Si", "Si", "Si", "Si", "Si", "Si", "Si", "O", "O", "O", "O", "O", "O", "O", "O", "O", "O", "O", "O", "O", "O", "Si", "Si", "Si", "Si", "Si", "Si", "Si", "O", "O", "O", "O", "O", "O", "O", "O", "O", "O", "O", "O", "O", "O", "Si", "Si", "Si", "Si", "Si", "Si", "Si", "O", "O", "O", "O", "O", "O", "O", "O", "O", "O", "O", "O", "O", "O", "Si", "Si", "Si", "Si", "Si", "Si", "Si", "O", "O", "O", "O", "O", "O", "O", "O", "O", "O", "O", "O", "O", "O", "H", "H", "H", "H", "H", "H", "H", "H", "H", "H", "H", "H", "H", "H", "O", "O", "O", "O", "O", "O", "O", "H", "H", "H", "H", "H", "H", "H", "O", "O", "O", "O", "O", "O", "O", "H", "H", "H", "H", "H", "H", "H"], "positions": [[-0.493, 2.562, 3.098], [-1.413, 7.342, 3.098], [4.106, 0.968, 3.098], [3.186, 5.748, 3.098], [2.267, 10.528, 3.098], [7.786, 4.155, 3.098], [6.866, 8.935, 3.098], [0.478, 3.7, 3.697], [-0.442, 8.48, 3.697], [5.077, 2.107, 3.697], [4.157, 6.887, 3.697], [9.677, 0.514, 3.697], [8.757, 5.293, 3.697], [-5.042, 10.073, 3.697], [-2.709, 11.097, 4.291], [2.81, 4.724, 4.291], [1.891, 9.504, 4.291], [7.41, 3.131, 4.291], [6.49, 7.911, 4.291], [-0.869, 1.538, 4.291], [-1.789, 6.317, 4.291], [-3.974, 10.299, 4.89], [1.545, 3.926, 4.89], [0.625, 8.706, 4.89], [6.144, 2.333, 4.89], [5.224, 7.113, 4.89], [10.744, 0.739, 4.89], [-3.054, 5.519, 4.89], [2.008, 2.511, 5.503], [1.09, 7.292, 5.503], [6.609, 0.919, 5.505], [5.689, 5.699, 5.503], [4.768, 10.478, 5.504], [10.288, 4.105, 5.503], [-3.51, 8.885, 5.503], [-4.651, 11.141, 6.092], [0.869, 4.768, 6.092], [-0.051, 9.548, 6.092], [5.468, 3.175, 6.091], [4.548, 7.954, 6.092], [10.068, 1.581, 6.092], [9.148, 6.362, 6.092], [1.757, 1.473, 6.716], [0.839, 6.253, 6.716], [-0.081, 11.032, 6.717], [5.438, 4.661, 6.717], [4.518, 9.439, 6.717], [10.039, 3.067, 6.717], [-3.759, 7.847, 6.717], [0.32, 1.674, 7.424], [-0.599, 6.453, 7.422], [4.919, 0.08, 7.422], [4.001, 4.861, 7.424], [3.08, 9.642, 7.424], [8.601, 3.268, 7.424], [7.683, 8.049, 7.426], [2.913, 1.698, 7.823], [1.995, 6.479, 7.823], [7.512, 0.103, 7.827], [6.595, 4.886, 7.823], [5.674, 9.663, 7.824], [-1.685, 3.292, 7.824], [-2.602, 8.073, 7.823], [-0.403, 2.615, 8.524], [-1.32, 7.395, 8.521], [4.195, 1.021, 8.521], [3.277, 5.802, 8.522], [2.357, 10.581, 8.524], [7.877, 4.209, 8.522], [6.956, 8.988, 8.525], [0.658, 3.708, 9.048], [-0.257, 8.486, 9.045], [5.256, 2.115, 9.044], [4.338, 6.895, 9.047], [9.854, 0.524, 9.047], [8.936, 5.302, 9.048], [-4.865, 10.083, 9.051], [3.725, 0.204, 9.834], [2.806, 4.984, 9.835], [1.89, 9.761, 9.837], [7.404, 3.39, 9.834], [6.486, 8.169, 9.837], [-0.874, 1.796, 9.836], [-1.792, 6.577, 9.834], [-3.96, 10.46, 10.343], [1.561, 4.084, 10.342], [0.644, 8.862, 10.34], [6.158, 2.491, 10.338], [5.24, 7.269, 10.343], [10.757, 0.899, 10.342], [-3.036, 5.679, 10.34], [0.299, 1.628, 2.0], [-0.621, 6.408, 2.0], [4.898, 0.035, 2.0], [3.978, 4.815, 2.0], [3.058, 9.595, 2.0], [8.578, 3.222, 2.0], [7.658, 8.001, 2.0], [-1.658, 3.46, 2.441], [-2.578, 8.24, 2.441], [2.942, 1.867, 2.441], [2.022, 6.647, 2.441], [7.541, 0.274, 2.441], [6.621, 5.054, 2.441], [5.701, 9.833, 2.441], [0.004, 0.703, 2.009], [-0.916, 5.483, 2.009], [-1.836, 10.263, 2.009], [3.683, 3.89, 2.009], [2.764, 8.669, 2.009], [8.283, 2.296, 2.009], [7.363, 7.076, 2.009], [10.314, 3.192, 2.192], [-3.484, 7.972, 2.192], [2.035, 1.599, 2.192], [1.115, 6.379, 2.192], [6.634, 0.006, 2.192], [5.714, 4.786, 2.192], [4.794, 9.565, 2.192], [1.556, 0.225, 11.336], [0.635, 4.999, 11.335], [-0.284, 9.778, 11.332], [5.231, 3.406, 11.331], [4.313, 8.186, 11.335], [9.833, 1.817, 11.335], [8.917, 6.595, 11.334], [0.596, 0.038, 11.347], [-0.324, 4.811, 11.342], [-1.243, 9.589, 11.341], [4.272, 3.216, 11.34], [3.354, 7.996, 11.344], [8.874, 1.629, 11.344], [7.959, 6.406, 11.345], [2.299, 2.847, 11.077], [1.379, 7.624, 11.078], [6.894, 1.253, 11.075], [5.975, 6.03, 11.078], [5.052, 10.812, 11.078], [-2.3, 4.441, 11.076], [-3.224, 9.222, 11.079], [1.91, 1.964, 11.26], [0.988, 6.742, 11.26], [6.505, 0.37, 11.257], [5.584, 5.147, 11.258], [4.663, 9.929, 11.259], [10.188, 3.558, 11.259], [-3.612, 8.339, 11.261]], "held_atoms": [0, 1, 2, 3, 4, 5, 6, 7, 8, 9, 10, 11, 12, 13, 14, 15, 16, 17, 18, 19, 20, 21, 22, 23, 24, 25, 26, 27, 91, 92, 93, 94, 95, 96, 97, 98, 99, 100, 101, 102, 103, 104, 105, 106, 107, 108, 109, 110, 111, 112, 113, 114, 115, 116, 117, 118], "kicked_atoms": [84], "direction_of_the_kick": [0, 0, 1], "moves_of_over_0.2_Å_by_the_end_of_the_trial_at_18.75_eV": {"O 28": [0.09, 0.1, 0.23], "O 30": [-0.36, 0.02, 0.23], "Si 44": [-0.11, -0.12, 0.14], "O 51": [0.0, -0.29, 0.34], "O 55": [0.2, 0.32, 0.16], "O 56": [-0.13, -0.44, 0.29], "Si 65": [-0.07, -0.32, 0.26], "Si 69": [-0.03, 0.14, 0.17], "O 72": [-0.21, -0.22, 0.37], "O 76": [-0.37, 0.23, 0.49], "O 77": [0.16, -0.35, 0.39], "O 80": [-0.13, -0.11, -0.12], "Si 84": [1.04, 0.57, 3.73], "O 119": [-0.32, -0.04, 2.75], "O 122": [0.09, 0.04, 0.19], "H 126": [0.47, -0.28, 3.59], "H 128": [0.07, 0.24, -0.16], "H 129": [0.08, 0.14, 0.19], "O 135": [0.13, 0.08, 0.22], "O 139": [-0.23, 0.22, 2.99], "H 140": [-0.26, 0.28, 0.38], "H 142": [0.22, 0.04, 0.18], "H 146": [-0.72, 0.65, 2.9]}}, "run_times": ["r²SCAN relaxation in VASP (147 atoms): 1,088 s on 32 vCPUs (AMD EPYC).", "single point in VASP (r²SCAN), 9 runs (142 to 147 atoms): 67 to 1,404 s each on 32 vCPUs (AMD EPYC, Intel Xeon).", "single points of a free atom or molecule in VASP, in several spin states (r²SCAN), 6 runs (1 to 5 atoms): 33 to 77 s each on 16 vCPUs (AMD EPYC, Intel Xeon).", "a leg of a r²SCAN trajectory in VASP, 31 runs (147 atoms): 643 to 5,271 s each on 32 vCPUs (AMD EPYC, Intel Xeon).", "single points in VASP (r²SCAN, r²SCAN+rVV10, PBEsol, RPBE), 2 runs (146 to 147 atoms): 190 to 622 s each on 32 vCPUs (AMD EPYC, Intel Xeon).", "single points of a free atom or molecule in VASP, in several spin states (r²SCAN, r²SCAN+rVV10, PBEsol, RPBE) (1 atoms): 51 s on 16 vCPUs (AMD EPYC).", "r²SCAN single point in VASP, with Bader's charges by critic2 (147 atoms): 115 s on 32 vCPUs (AMD EPYC).", "single points in VASP (r²SCAN, HSE06), 2 runs (146 to 147 atoms): 706 to 2,140 s each on 32 vCPUs (Intel Xeon).", "single points of a free atom or molecule in VASP, in several spin states (r²SCAN, HSE06) (1 atoms): 46 s on 16 vCPUs (AMD EPYC)."]}